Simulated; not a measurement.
{"material": "amorphous Si₅₀Li₂₃Al₁₅Sr₁₂ oxide", "nominal_atomic_percent": {"Al": 6.1, "Li": 9.35, "O": 59.35, "Si": 20.33, "Sr": 4.88}, "how_its_cells_were_made": "The learned potential PET-MAD-S 1.6 cooled 6 melts of about 102 atoms (starting temperature 4000 to 4400 K) at 110 to 120 K/ps, with its pressure corrected to DFT's, to 45% of their starting temperature, and then to 300 K in a few ps. VASP, in r²SCAN+rVV10 without spin, then relaxed each glass's atoms and volume at 0 K. Springs kept the hot anions from pairing. So fast a quench leaves more disorder than a real glass has, and the composition may really crystallise or unmix.", "cell": "Number 1 of 6. One cell's values scatter about the glass's.", "atoms_in_the_cell": {"Al": 6, "Li": 10, "O": 61, "Si": 21, "Sr": 5}, "structure": {"method": "A learned potential's quench, last relaxed in r²SCAN+rVV10 by our DFT code.", "cubic_cell_side_angstrom": 10.981, "positions_angstrom": {"Al": [[5.72, 7.66, 6.34], [5.4, 2.3, 7.31], [6.47, 9.44, 3.98], [0.82, 7.06, 6.86], [7.51, 1.31, 5.21], [1.56, 10.63, 7.43]], "Li": [[0.31, 0.16, 9.59], [7.12, 0.6, 1.71], [6.59, 5.36, 4.52], [3.83, 8.78, 3.7], [2.15, 1.39, 0.5], [9.65, 8.69, 2.91], [6.6, 4.34, 2.04], [4.62, 6.23, 2.27], [4.08, 9.76, 6.27], [3.6, 4.29, 10.48]], "O": [[6.41, 6.98, 9.54], [4.36, 3.82, 6.71], [10.86, 9.52, 10.78], [3.06, 9.64, 7.88], [3.12, 7.06, 3.34], [8.8, 0.86, 9.2], [0.6, 7.12, 2.47], [8.53, 3.55, 4.31], [6.9, 10.58, 5.32], [7.21, 7.87, 0.83], [3.98, 7.86, 9.58], [5.94, 2.18, 5.41], [5.13, 4.26, 3.84], [8.9, 5.89, 5.14], [2.33, 2.94, 10.2], [10.81, 0.21, 7.71], [10.64, 4.85, 3.45], [8.91, 7.12, 9.84], [7.49, 9.48, 9.81], [1.67, 7.51, 8.38], [1.98, 0.62, 8.95], [7.83, 1.27, 3.48], [10.65, 10.91, 4.83], [10.22, 2.01, 2.98], [3.41, 2.4, 4.64], [6.03, 5.89, 6.62], [0.83, 9.09, 6.55], [8.78, 10.95, 0.68], [9.14, 6.72, 2.17], [3.73, 10.88, 3.83], [6.59, 6.12, 2.74], [10.59, 10.42, 2.37], [5.81, 10.28, 2.56], [4.54, 5.36, 8.87], [1.39, 9.07, 3.99], [4.55, 5.88, 0.39], [3.9, 7.36, 6.86], [0.24, 1.05, 0.36], [4.04, 1.94, 8.4], [1.51, 1.12, 3.46], [10.59, 3.89, 5.95], [10.89, 5.24, 0.79], [1.5, 2.83, 7.62], [10.32, 4.17, 8.59], [5.75, 9.15, 7.36], [8.23, 3.26, 1.64], [8.38, 10.09, 7.37], [6.17, 0.69, 7.58], [8.69, 1.5, 6.49], [3.7, 0.32, 1.1], [9.91, 8.43, 4.82], [6.45, 3.67, 8.0], [7.76, 8.53, 3.25], [10.03, 7.08, 7.07], [5.16, 1.83, 2.8], [5.27, 8.46, 4.79], [7.58, 7.82, 6.12], [1.18, 6.78, 5.1], [2.34, 0.33, 5.97], [6.52, 0.75, 10.78], [1.33, 5.35, 7.16]], "Si": [[2.69, 0.93, 4.55], [7.6, 7.91, 10.24], [9.07, 7.41, 5.8], [2.47, 2.18, 8.79], [0.43, 4.05, 7.41], [9.75, 4.55, 4.77], [10.42, 10.7, 0.75], [7.59, 7.25, 2.27], [1.62, 7.46, 3.7], [9.24, 0.48, 7.63], [5.32, 4.77, 7.55], [7.84, 0.04, 10.29], [4.96, 2.72, 4.17], [10.54, 5.88, 2.18], [8.67, 2.55, 2.98], [3.17, 8.05, 8.14], [4.56, 0.33, 2.42], [0.22, 9.41, 5.11], [4.89, 6.54, 9.97], [6.81, 10.29, 6.99], [10.96, 0.65, 3.4]], "Sr": [[0.23, 7.25, 10.32], [4.55, 10.79, 9.71], [3.04, 5.13, 5.26], [8.32, 5.48, 8.13], [10.19, 3.15, 10.83]]}}, "density": {"method": "The volume that VASP's r²SCAN+rVV10 gave after the learned potential's quench.", "known_error": "It was 4% from the measured density (root mean square) in 45 oxide glasses and dense films.", "g_per_cm3": 2.8}, "thermal_conductivity": {"method": "Calculated by the harmonic theory of Allen and Feldman, in r²SCAN+rVV10 without spin, by our plane-wave PAW DFT code. That relaxed the cell's atoms again at its volume, to 0.003 eV/Å, and found its force constants by perturbation theory, at 500 eV and Γ. They were interpolated to 4×4×4 wavevectors, with the long-ranged forces of the Born charges. A mode's diffusivity sums its couplings to the others by the heat flux, and we gave that sum's delta function a Gaussian's standard deviation of 1.3 meV, which is four spacings of the lower half of the modes. The modes have Bose–Einstein statistics, and the structure is frozen at every temperature. Anharmonicity, the long free paths of sound waves, any electrons' heat and a film's interfaces are left out.", "known_error": "It usually reads low, and it failed its check on films. For about 55 bulk oxide glasses at room temperature, it gave a median 0.8 of the measured value, and 0.65 to 1.1 for eight in ten. About a quarter of those were measured as diffusivities, which we multiplied by our own heat capacities. For 19 oxide and nitride films the median was 0.8 too, but that range was 0.5 to 1.6, and it predicted the changes between one laboratory's films no better than assuming none. In–Zn and In–Ga–Zn oxides read 0.45 to 0.75, and no oxide of Hf or Zr could be checked. Other temperatures are nearly unchecked, and the cold values can be much lower still, as Si₃N₄'s was at 100 K.", "at_300_k_w_per_m_k": 0.873, "along_x_y_and_z_at_300_k_w_per_m_k": [0.948, 0.916, 0.754], "by_temperature_w_per_m_k": {"100 K": 0.413, "150 K": 0.587, "200 K": 0.714, "250 K": 0.805, "300 K": 0.873, "400 K": 0.963, "500 K": 1.02, "600 K": 1.05}}, "dielectric_response": {"method": "Perturbation theory in r²SCAN+rVV10 by our DFT code, on a shifted 2×2×2 mesh, with the ions' part from the harmonic modes at Γ. One soft mode can dominate that part in a cell.", "known_error": "These weren't themselves checked against measurements. In 356 oxide cells both constants were a median 2% above those of a method in VASP, whose static constant erred by about 25% against measured oxides. That one was 1.6 to 1.8 times too high for five of nine films with much La or Zr, and only 0.4 to 0.6 of the four highest measured constants, those of Nb₂O₅, SrTa₂O₆, LaLuO₃ and a bismuth borate.", "electronic_dielectric_constant": 2.47, "static_dielectric_constant": 7.99, "mean_born_charges_e": {"Al": 2.8, "Li": 1.06, "O": -1.7, "Si": 3.05, "Sr": 2.44}}, "run_times": ["r²SCAN+rVV10 relaxation, perturbation theory with a field and Allen–Feldman sums in our DFT code (103 atoms): 392 s on 16 vCPUs (AMD EPYC)."]}